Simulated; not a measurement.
{"formula": "Nb2W6Mo3", "space_group": "C2/m", "property": "Bader charges", "method": {"name": "r²SCAN, with Bader's analysis of the density", "program": "our DFT code", "known_error": "In our tests on over 100 crystals, our DFT code's and VASP's mean charges of an element differed by 0.01 e in the median, and by about 0.3 e at most, in perchlorates, where our DFT code's match a calculation with all the electrons."}, "notes": ["Sites are numbered by element in the order of the structure's list, and are given only where an element's atoms differ by 0.05 e or more.", "A Bader charge is not an oxidation state: in a salt it's usually smaller, and in an alloy it also counts how the atoms share the space.", "Our own script averages the atoms' charges, and gives any maximum of the density on a bond between two like atoms of a non-metal or metalloid to those atoms.", "Electrons between the atoms, as in an electride, count as an atom's unless the density has a maximum there.", "The values leave out spin–orbit coupling."], "values": {"mean_charges_e": {"Nb": 0.55, "W": -0.18, "Mo": -0.01}, "charges_of_unlike_sites_e": {"W1": -0.31, "W2": -0.08, "W3": -0.15, "Mo1": -0.32, "Mo2": 0.15}, "mean_basin_volumes_Å3": {"Nb": 14.6, "W": 16.9, "Mo": 15.7}}, "structure": {"cell": {"a": 28.728, "b": 4.496, "c": 2.756, "beta": 93.75}, "sites": [["Nb", "4i", 0.4533, 0, 0.6453], ["W", "4i", 0.0932, 0, 0.7257], ["W", "4i", 0.2725, 0, 0.1851], ["W", "4i", 0.362, 0, 0.913], ["Mo", "2a", 0, 0, 0], ["Mo", "4i", 0.183, 0, 0.4546]], "relaxed_in": "r²SCAN", "starting_structure": "a calculated one from the Alexandria database"}, "ground_state": {"method": "r²SCAN", "program": "our DFT code", "energy_above_hull_meV_per_atom": 35, "magnetic_order": "none"}, "run_times": {"this_property": ["Our DFT code, r²SCAN single point with Bader charges (11 atoms, 504 k-points): 23 s on 16 vCPUs (AMD EPYC)."]}}